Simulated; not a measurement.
{"formula": "Sr2SnSe5", "space_group": "P2_12_12", "property": "relaxed structure and ground state", "method": {"name": "PBE+D3", "program": "dft", "in_general": "The crystal is relaxed with density functional theory in a plane-wave PAW code, using PBE+D3, with spin. That is PBE, a GGA functional, with the D3(BJ) correction for dispersion forces. DFT starts from a learned potential's guess (PET-MAD or PET-OMat) where that lies near the starting structure, and from the starting structure too where the guess goes far. A few collinear magnetic orders are tried wherever a moment survives, and the relaxation keeps the starting symmetry unless such an order lowers it. All this is at 0 K, for perfectly ordered crystals, without zero-point energy, spin–orbit coupling or a Hubbard U."}, "values": {"volume_Å3_per_atom": 26.44, "density_g_per_cm3": 5.41, "formation_energy_eV_per_atom": -1.23, "band_gap_eV": 0.86, "least_direct_gap_eV": 0.96, "magnetic_order": "none"}, "structure": {"cell": {"a": 12.092, "b": 16.426, "c": 8.521}, "sites": [["Sr", "4c", 0.1171, 0.1781, 0.2562], ["Sr", "4c", 0.1192, 0.1789, 0.7587], ["Sr", "4c", 0.2473, 0.4301, 0.2416], ["Sr", "4c", 0.2483, 0.4297, 0.7378], ["Sn", "4c", 0.0531, 0.6069, 0.5008], ["Sn", "4c", 0.0875, 0.6705, 0.9849], ["Se", "2a", 0, 0, 0.3401], ["Se", "2a", 0, 0, 0.8365], ["Se", "2b", 0, 0.5, 0.2691], ["Se", "2b", 0, 0.5, 0.7267], ["Se", "4c", 0.0571, 0.889, 0.5146], ["Se", "4c", 0.0611, 0.8899, 0.0145], ["Se", "4c", 0.125, 0.3246, 0.9945], ["Se", "4c", 0.135, 0.3176, 0.4946], ["Se", "4c", 0.1268, 0.7379, 0.7144], ["Se", "4c", 0.1292, 0.748, 0.2381], ["Se", "4c", 0.2398, 0.0716, 0.5146], ["Se", "4c", 0.2482, 0.5691, 0.9864]], "relaxed_in": "PBE+D3", "starting_structure": "a measured one from the Crystallography Open Database", "before_relaxation": {"space_group": "P2_12_12", "cell": {"a": 12.057, "b": 16.583, "c": 8.639}, "sites": [["Sr", "4c", 0.1148, 0.1787, 0.2545], ["Sr", "4c", 0.1172, 0.1793, 0.7584], ["Sr", "4c", 0.2457, 0.4294, 0.2415], ["Sr", "4c", 0.247, 0.4291, 0.7404], ["Sn", "4c", 0.053, 0.6034, 0.5], ["Sn", "4c", 0.0927, 0.674, 0.9855], ["Se", "2a", 0, 0, 0.3489], ["Se", "2a", 0, 0, 0.8433], ["Se", "2b", 0, 0.5, 0.273], ["Se", "2b", 0, 0.5, 0.7204], ["Se", "4c", 0.0579, 0.8914, 0.5117], ["Se", "4c", 0.061, 0.8933, 0.0115], ["Se", "4c", 0.1179, 0.3254, 0.9945], ["Se", "4c", 0.1279, 0.3186, 0.495], ["Se", "4c", 0.1309, 0.7389, 0.723], ["Se", "4c", 0.1333, 0.7482, 0.2344], ["Se", "4c", 0.2424, 0.0731, 0.5132], ["Se", "4c", 0.2454, 0.5698, 0.9876]]}}, "measured": ["Measured at an unlisted temperature: a = 12.057 Å, b = 16.583 Å and c = 8.639 Å (Assoud et al., Chemistry of Materials, 2004; COD 4000404). The relaxed volume is 2.0% smaller. In the measured cell, the relaxed fractional coordinates put every atom within 0.10 Å of its measured place. One Se atom's 2 nearest Se in the measured crystal lie at a mean of 2.40 Å, and in the relaxed one the same atoms lie at a mean of 2.47 Å. Either the calculation or the measurement may be at fault, since published coordinates are often much less sure than the cell."], "notes_on_the_results": {"notes": ["Relaxed Sr₂SnSe₅: space group P2_12_12, 64 atoms in the primitive cell, 26.44 Å³ per atom, 5.41 g/cm³", "Neighbours: Sr1, Sr2, Sr3 and Sr4 have 9 Se at 3.07 to 3.52 Å. Sn1 has 6 Se (5 at 2.57 to 2.96 and 1 at 3.35 Å). Sn2 has 4 Se (2 at 2.56, 1 at 2.57 and 1 at 2.60 Å) [SnSe₄, with angles of 98 to 141°]. Se1 and Se2 have 2 Se at 2.45 to 2.47 Å (104 to 105° apart) and 4 Sr at 3.32 to 3.34 Å. Se3 and Se4 have 2 Sn at 2.68 to 2.72 Å (87 to 88° apart) and 2 Sr at 3.21 to 3.22 Å. Se5 and Se6 have 1 Se at 2.45 to 2.47 Å and 4 Sr at 3.18 to 3.28 Å. Se7, Se8, Se11 and Se12 have 1 Sn at 2.56 to 2.59 Å and 4 Sr at 3.07 to 3.28 Å. Se9 has 2 Sn at 2.60 and 2.96 Å (100° apart) and 3 Sr (1 at 3.26, 1 at 3.29 and 1 at 3.52 Å). Se10 has 2 Sn at 2.56 and 3.35 Å and 3 Sr (1 at 3.22, 1 at 3.25 and 1 at 3.34 Å). The shortest Sn–Sn distance is 3.74 Å.", "Formation energy: −1.230 eV per atom, from fcc Sr (space group Fm-3m), white Sn (space group I4_1/amd; PBE+D3 puts this form 49 meV per atom lower than grey Sn) and trigonal Se (space group P3_121).", "Magnetism: no moments survive from a start with parallel spins.", "Band gap (PBE+D3): 0.86 eV, indirect, from the zone-boundary point k = (0, 0, 0.5) to Γ. The least direct gap is 0.96 eV, at a point near k = (0, 0.17, 0). Here k is in the reciprocal axes of the conventional cell."]}, "run_times": {"this_calculation": ["The learned potential PET-MAD, first guess at the structure, which DFT may not use (64 atoms): 13 s on 4 vCPUs (AMD EPYC).", "PBE+D3 single point, 2 runs (64 atoms): 79 s (45 k-points) and 2.2 min (8 k-points, spin-polarised) on 16 vCPUs (AMD EPYC).", "PBE+D3 relaxation, 2 runs (64 atoms): 78 s (12 k-points, 7 steps) and 1.9 min (8 k-points, 8 steps) on 16 vCPUs (AMD EPYC).", "PBE+D3 single point with band energies, 3 runs (64 atoms, 18 k-points): from 89 s (bands at 14 k-points) to 2.9 min (bands at 36 k-points) on 16 vCPUs (AMD EPYC), summing to 6.1 min.", "s-dftd3, D3 dispersion energies at several volumes (64 atoms): 1 s on 4 vCPUs (AMD EPYC).", "Together these used 3.4 vCPU-hours."]}}